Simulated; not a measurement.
{"formula": "SrBiS2F", "space_group": "P4/nmm", "property": "point defect", "of": {"defect": "interstitial H"}, "method": {"name": "HSE06 supercell at one k-point, with the atoms held where r²SCAN+rVV10 left them after a search in PBEsol, and corrected for its size", "program": "VASP 6.6.1, with our DFT code for the band gap and the permittivities, and pydefect 0.10.1 for the correction", "known_error": "Hydrogen's levels were 0.09 eV from measured ones on average in eight semiconductors."}, "notes": ["Only its likeliest places were calculated, so a lower one may have been missed. Only the nearest neighbours are listed, so longer bonds may be left out.", "A shallow level's depth isn't the hybrid's own, since the model takes its mass and permittivity from the study in r²SCAN.", "The remaining notes are on the crystal's structure and ground state.", "The ground state's two gaps alone don't show whether spin–orbit coupling has inverted the bands.", "Without spin–orbit coupling, the gap in r²SCAN+rVV10 of a compound of Pb, Bi or Po can be far wider than the real one, as it is in PbTe and Bi₂Te₃.", "With spin–orbit coupling a gap in r²SCAN+rVV10 is usually too narrow, unless the bands are inverted, so it needn't be nearer the real one than the gap without."], "caution": "Some of these results are doubtful; see the notes after them.", "structure": {"origin_choice": 2, "cell": {"a": 4.03, "c": 13.905}, "sites": [["Sr", "2c", 0.25, 0.25, 0.1031], ["Bi", "2c", 0.25, 0.25, 0.6315], ["S", "2c", 0.25, 0.25, 0.3891], ["S", "2c", 0.25, 0.25, 0.81], ["F", "2a", 0.75, 0.25, 0]], "relaxed_in": "r²SCAN+rVV10", "starting_structure": "a measured one from the Crystallography Open Database"}, "values": {"host_band_gap_eV": 1.22, "stable_charges": [1, 0], "transition_levels": [{"charges": "+1/0", "above_valence_band_eV": 1.22, "below_conduction_band_eV": 0.0, "kind": "shallow donor"}]}, "ground_state": {"method": "r²SCAN+rVV10", "program": "our DFT code", "energy_above_hull_meV_per_atom": 0, "magnetic_order": "none"}, "notes_on_the_results": {"notes": ["By its imaginary polar vibration the perfect crystal would distort at 0 K, and these numbers are for the undistorted form.", "Charges from +1 to −1 were calculated, in a supercell of 80 atoms whose images lie 11.4 Å apart. There, at one mean-value k-point, away from Γ, VASP relaxed twelve defect structures with PBEsol, and then, with r²SCAN+rVV10, the best at each charge that the defect held. A relaxation stops, often at its first step in the second functional, once it is predicted to gain under 4 meV more in the first or 8 meV in the second, and that gain is counted. One that runs out of steps may have up to 50 meV left. The size correction (after Kumagai and Oba) uses a static permittivity taken as 15 to over 200 by axis. In our DFT code's perturbation theory with r²SCAN a polar vibration is imaginary, at 76i cm⁻¹, so the crystal has no static permittivity of its own, and that vibration is taken as real and very soft.", "VASP then ran HSE06 on two of the defect's structures and on the perfect cell, with the atoms held. Those are the states that were stable in r²SCAN or might become so, and the hybrid hasn't tested any other charge. The valence-band top is the perfect cell's highest level, moved by r²SCAN's step from its k-point to the true top, and the gap of 1.2 eV is HSE06's by our DFT code. These values leave out spin–orbit coupling, which narrows the ground state's gap by 0.51 eV.", "As the Fermi level rises through the gap, the defect's charge goes from +1 to 0. (+1/0) is shallow: no deeper state of its electron was found, and a hydrogen-like model with a calculated band mass of 0.24 free-electron masses binds it by under 0.01 eV. No negative state was found to be stable in the gap.", "Counting from the valence-band top, the study from r²SCAN+rVV10's energies, in the same gap, has (+1/0) shallow, under 0.01 eV from the conduction-band bottom by a hydrogen-like model.", "At a charge of +1, it has 1 S at 1.37 Å.", "In HSE06 some of the charge is in a band at a charge of 0, so that state is left out.", "These further numbers aren't settled. A state at a charge of 0 isn't counted, since some of the charge is in a band. If it is counted, then by HSE06's own states, at +1 and 0, (+1/0) lies 0.57 eV inside the conduction band. The energy of so spread an electron depends on the cell. At its one k-point, the perfect crystal's lowest empty level lies 0.70 eV above the conduction-band bottom, and the electron gains up to 0.07 eV by exchange with itself."]}, "run_times": {"this_property": ["Our DFT code, r²SCAN single point, 2 runs (10 atoms): 7 s (36 k-points) and 11 s (243 k-points) on 4 vCPUs (AMD EPYC).", "Our DFT code, r²SCAN single point with band energies, 6 runs (10 atoms): from 6 s (36 k-points, bands at 8 k-points) to 10 s (147 k-points, bands at 4 k-points) on 4 vCPUs (AMD EPYC), summing to 48 s.", "Our DFT code, HSE06 single point with band energies (10 atoms, 98 k-points, bands at 1 k-point): 52 s on 16 vCPUs (AMD EPYC).", "Our DFT code, r²SCAN DFPT Γ-point phonons, permittivity and Born charges with their ground state (10 atoms, 128 k-points, 2,000-point k-mesh for the density and further k-points of its own for the field's response): 80 s on 16 vCPUs (AMD EPYC).", "pydefect, finite-size charge corrections, 13 runs: 3 to 4 s each on 4 vCPUs, summing to 43 s.", "Its runs, timed or not, include those on the perfect crystal, and the semilocal search for the defect's structures."]}}